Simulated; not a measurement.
{"formula": "K4SnSe4", "space_group": "Pnma", "property": "refractive index and optical absorption", "method": {"name": "r²SCAN+rVV10 by independent particles, moved to HSE06's gap, without excitons, local fields, phonons or spin–orbit coupling", "program": "dft", "known_error": "In our tests on 54 crystals with direct gaps over 1.2 eV, it missed the refractive index measured below the gap by 3% on average, while Abbe numbers were about a quarter too high, and absorption near the edge was often only half the measured."}, "notes": ["The onsets share the error of HSE06's gap. In our tests on 150 semiconductors to which it gave 1 to 4 eV, HSE06 missed the measured gap by 0.3 eV on average, and was up to about 1 eV too narrow in ionic ones.", "The remaining notes are on the crystal's structure and ground state.", "The gap in r²SCAN+rVV10 is typically 20 to 30% too narrow, by our tests."], "caution": "The crystal's structure or ground state is in some doubt; see the notes after the results.", "structure": {"cell": {"a": 14.338, "b": 10.193, "c": 8.368}, "sites": [["K", "4a", 0, 0, 0], ["K", "4c", 0.0791, 0.25, 0.4903], ["K", "8d", 0.2238, 0.5492, 0.342], ["Sn", "4c", 0.3339, 0.25, 0.2398], ["Se", "4c", 0.17, 0.25, 0.1194], ["Se", "4c", 0.3245, 0.25, 0.5439], ["Se", "8d", 0.0826, 0.5475, 0.6469]], "relaxed_in": "r²SCAN+rVV10", "starting_structure": "a calculated one from the Materials Project"}, "values": {"refractive_index_at_long_wavelengths": 2.04, "electronic_permittivity": 4.15, "refractive_index_at_589_nm": 2.17, "refractive_index_at_589_nm_by_polarisation": {"along a": 2.18, "along b": 2.14, "along c": 2.18}, "birefringence_at_long_wavelengths": 0.019, "birefringence_at_589_nm": 0.043, "abbe_number": null, "onset_of_direct_absorption_at_1_per_μm_eV": 2.74, "onset_above_band_gap_eV": 0.07, "onset_of_direct_absorption_at_10_per_μm_eV": 3.21, "direct_absorption_at_589_nm_per_μm": 0, "efficiency_of_an_ideal_solar_cell_0.5_μm_thick_by_direct_absorption_percent": 8.0}, "ground_state": {"method": "r²SCAN+rVV10", "program": "dft", "energy_above_hull_meV_per_atom": 0, "magnetic_order": "none"}, "notes_on_the_results": {"notes": ["Every transition is moved up by 0.52 eV, which makes the least direct gap 2.67 eV, as in HSE06. That is also its band gap.", "The transition across r²SCAN+rVV10's least direct gap, at Γ, is allowed: its Kane energy 2|p|²/m is 1.51 eV, as a mean over polarisations (4.5 along a, 0.00 along b and 0.00 along c). That is summed over the 2 transitions within about 0.03 eV of the lowest.", "Some polarisation reaches 1 per μm at 2.68 eV, and at 2.87 eV all of them do, a spread of 0.19 eV. By axis, it is first reached at 2.68 eV along a, 2.87 eV along b and 2.87 eV along c.", "Up to 10 eV, the mean ε₂, smoothed by 0.1 eV, has peaks of 3.0 at 3.5 eV, 7.7 at 5.8 eV and 5.6 at 7.4 eV.", "The mean index rises by 0.1436 from 656 to 486 nm, for an Abbe number of 8.1, which doesn't count, since the crystal absorbs at or near those wavelengths.", "Sunlight (AM1.5G) offers 4.3 mA/cm² above the band gap of 2.67 eV, of which a film 500 nm thick on a mirror, with no reflection at its front, absorbs 3.7. With only the radiative loss of a perfect absorber with that gap, a film's efficiency would be 8.0%.", "The remaining notes are on the crystal's structure and ground state.", "Learned potentials relaxed some other structures of this formula and put them higher, and DFT didn't calculate them, so one may still be lower."]}, "run_times": {"this_property": ["HSE06 single point with band energies (36 atoms, 4 k-points, bands at 7 k-points): 57 s on 32 vCPUs (AMD EPYC).", "r²SCAN+rVV10 single point with independent-particle optics (36 atoms, 18 k-points, 436 bands, k·p interpolation between the k-points): 84 s on 16 vCPUs (AMD EPYC).", "r²SCAN+rVV10 single point with independent-particle optics (36 atoms, 18 k-points, 1 k-point for the optics, 71 empty bands): 58 s on 16 vCPUs (AMD EPYC).", "Together these used 68 vCPU-minutes."]}}